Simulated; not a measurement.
{"title": "Cl• breaking the Si–Ge back bond of (*Ge)(*Si)SiCl₂, from the Si side, on Si₀.₅Ge₀.₅(100)-(2×1), with one Cl on each dimer atom (after 1 Cl₂)", "sort": "a radical's attack on a back bond", "process": "chemical etching, by neutral molecules or atoms in a vacuum, with no ions, light or solvent", "equation": "(*Ge)(*Si)SiCl₂ + Cl(g) → (*Si)SiCl₃ + *Ge•", "notation": "A star marks an atom that is bound to the rest of the solid, a dot a dangling bond, and (g) one molecule or atom in the gas.", "surface": "Si₀.₅Ge₀.₅(100)-(2×1), with one Cl on each dimer atom. The surface had already been through (*Ge)(*GeCl)(*Si)SiCl + Cl₂(g) → (*Ge)(*Si)SiCl₂ + *GeCl₂. Each earlier step gave the lowest such product that a search found, whatever its barrier.", "molecules": ["Cl, chlorine atom"], "series": [{"series": "A radical breaks one of a surface atom's bonds (the surface: Si₀.₅Ge₀.₅(100)-(2×1), with one Cl on each dimer atom; the site: 1; the bond: to *Ge (a back bond); the atom's end groups: Cl₂; the atom's bonds to the solid: 2; the atom that the radical attacks: the reacting one; the earlier steps: 1 × Cl₂)", "what_changes": "the etchant", "here": "Cl"}, {"series": "A radical breaks one of a surface atom's bonds (the etchant: Cl; the surface: Si₀.₅Ge₀.₅(100)-(2×1), with one Cl on each dimer atom; the site: 1; the atom's end groups: Cl₂; the atom's bonds to the solid: 2; the atom that the radical attacks: the reacting one; the earlier steps: 1 × Cl₂; the kind of bond: one to the solid)", "what_changes": "the bond", "here": "to *Ge (a back bond)"}, {"series": "A radical breaks one of a surface atom's bonds (the etchant: Cl; the atom's end groups: Cl₂; the atom's bonds to the solid: 2; the atom that the radical attacks: the reacting one; the earlier steps: 1 × Cl₂; the kind of bond: one to the solid)", "what_changes": "the surface and its site, and where an atom has unlike bonds the one that breaks", "here": "Si₀.₅Ge₀.₅(100)-(2×1), with one Cl on each dimer atom; site 1; (*Ge)(*Si)SiCl₂; bond to *Ge (a back bond)"}, {"series": "A radical breaks one of a surface atom's bonds (the etchant: Cl; the surface: Si₀.₅Ge₀.₅(100)-(2×1), with one Cl on each dimer atom; the site: 1; the atom's end groups at first: Cl; the atom that the radical attacks: the reacting one; the kind of bond: one to the solid; the earlier steps' gas: Cl₂)", "what_changes": "the number of earlier steps on that atom, and where an atom has unlike bonds the one that breaks", "here": "1, (*Ge)(*Si)SiCl₂, bond to *Ge (a back bond)"}, {"series": "A radical breaks one of a surface atom's bonds (the etchant: X; the surface: Si₀.₅Ge₀.₅(100)-(2×1), with one X on each dimer atom; the site: atom 49, (*Ge)(*Si)SiX₂; the bond: to *Ge (a back bond); the atom's end groups: X₂; the atom's bonds to the solid: 2; the atom that the radical attacks: the reacting one; the earlier steps: 1 × X₂)", "what_changes": "the halogen X", "here": "Cl"}], "method": {"slab": "The slab was cut from the bulk crystal, with 7 atomic layers and an H-capped back. The lowest 2 layers and their H are held. For this record DFT relaxed all but the 32 held atoms of the slab's 82 (Ge₂₈Si₂₈H₁₆Cl₁₀), in a periodic cell of 11.07 by 11.07 Å at 90° (1.22 nm²) that is 27.5 Å high.", "dft": "Plane-wave PAW DFT, with a cutoff of 510 eV (around which the plane waves fade out), a 2×2 mesh of k-points shifted from Γ by 0.5 and 0.5 of a step, Gaussian smearing of 0.01 eV and a dipole correction. Each gas is one molecule in a box, at the same cutoff. Structures were converged on r²SCAN+rVV10's own forces, to 0.03 eV/Å unless a doubt says otherwise, by our optimiser, in which a learned potential only chooses the next point. Each energy is then a single point with a search for lower electronic states, magnetic ones included. The values in HSE06-D3(BJ), rev-vdW-DF2 and RPBE are such single points on r²SCAN+rVV10's structures, and not those methods' own minima or saddles. RPBE has no dispersion term, so can put a state that dispersion binds, as it does a large adsorbed molecule, far too high.", "search": "Paths were searched with the potential PET-MAD (PET-MAD-S 1.6, learned from r²SCAN without spin), with D3(BJ) added. From 1 choice of reacting atoms it relaxed 109 poses with the bonds half made, tried to climb from 3 of them to saddles, and drove the bonds from 10 other starts, and found 13 paths, repeats included. The lowest paths, if any, were then tried in DFT. A lower path, or another reaction altogether, may exist. Any barrier between the gas and the path's start wasn't searched for in DFT. Beside those counts, a second search from 21 new starts, with another learned potential, offered DFT one further path. Paths that begin after some other reaction were refused. The lowest product was also sought by a second search, from new starts. Products with no other broken bond were also sought from every side of the bond. DFT also relaxed an adsorbed form that an earlier search had met on this surface, for this step or another. That gave the adsorbed complex. DFT's best path from those searches began with the radical already bound, with its top at -1.56 eV from the reactants apart in r²SCAN+rVV10. In a further try DFT led the etchant to the bond along 5 open lines, which PET-MAD had helped to choose. On a line, one of the etchant's atoms was held near points 0.2 Å apart while the rest relaxed roughly, and was then let go. Saddles were sought freely from the humps of any line that ended as asked. Of 5 starts, 4 gave the step's new bonds with no other change, and 1 took the etchant to another atom or bond. On 2 lines of the former, the saddle that was found led elsewhere. The path that is given came from that try.", "clusters": "A value “on a cluster” is the slab's in HSE06-D3(BJ), plus the named method's less HSE06-D3(BJ)'s on H12Cl3Ge4Si2, which is cut from each structure around the reacting atoms, with H on its 12 cut bonds. A gas is its own cluster. Those runs are the DFT code's, all-electron and scalar-relativistic, with the functionals in x2c-TZVPPall with added diffuse functions, and with no counterpoise correction. CCSD(T) is on restricted Hartree–Fock orbitals, with a frozen core and frozen natural orbitals, in x2c-TZVPPall, and MP2 adds the step to x2c-QZVPPall with diffuse functions, without extrapolating. Whatever the cluster leaves out, such as most of a molecule's binding by dispersion, stays the hybrid's. As a test of the cut, the change from r²SCAN+rVV10 to HSE06-D3(BJ) in the reaction energy differs by 0.03 eV between cluster and slab, or 1% of that value.", "zero_point_terms": "They are harmonic, from the vibrations of 9 atoms at and around the reacting bonds, with all the others held.", "warnings": "The optimiser's points go through the program's interface for dynamics, which can warn of a trajectory's energy whenever the search jumps to an unrelated structure. A real change of electronic state at a given structure shows against its single point, and is then listed as a doubt."}, "known_errors": ["For five abstractions of H from silanes and germane by H or Br atoms in the gas, whose measured activation energies are 0.03 to 0.22 eV, r²SCAN+rVV10 and HSE06-D3(BJ) gave no barrier, and CCSD(T) on r²SCAN+rVV10's paths was 67% too low, so all missed our mark. The highest step of one atom's removal didn't predict the measured activation energies of eight whole etches of Si and SiO₂, and missed our mark. Three of those, all by halogens or their atoms, had a stage for which no path to a stable product was found, and the other five were off by 0.8 eV on average (about 80%).", "In a random 44 steps with a whole barrier, a harder search from another seed moved that by a mean 0.04 eV (3%), and lowered no highest saddle by over 0.05 eV, but in two it found only a barrier 0.3 or 0.5 eV (5 or 48%) higher. Of eight with a partial or stray path, it lowered one by 1.05 eV (75% of those barriers' mean). Of 11 with no barrier, it gave a saddle in one. ", "Energies are electronic ones, extrapolated to no smearing, with no zero-point, thermal or entropy terms and no spin–orbit coupling. They hold for this slab and coverage, and the slab's size wasn't varied for this case.", "A surface that earlier steps prepared may not be in its lowest form. "], "doubts": ["Semilocal DFT spreads an unpaired electron too widely, which usually lowers a radical's barriers, and can remove them.", "Spin–orbit coupling is left out. It lowers a free halogen atom more than a bound one, so energies from the gas are too low, slightly for Cl and most for I.", "The alloy is one random arrangement, with each layer half Ge and every dimer Si–Ge, whereas Ge gathers at a real face.", "Some of these results are doubtful; see the notes after them."], "reacting_bonds": {"mechanism_searched": "The radical binds to the reacting Si atom, and the bond parts. An attack on the bond's other atom is another step.", "site_and_mechanism": "directly", "bonds_to_form": ["Si49–Cl83"], "bonds_to_break": ["Si49–Ge41"]}, "outcome": "No barrier was found along this path. DFT followed it to the reacted state. It starts 0.21 eV below the reactants apart, with the gas's nearest atom 3.7 Å from one of the surface's. The etchant was led in along one line, and was let go 2.6 Å from the atom at which it was aimed. The old bond then still held, and was opened by a rough scan of its length. From any point to a later one the energy rose by no more than 0.01 eV. The gas can also stay whole, as the adsorbed complex, and the barrier from that is unknown. A free etchant may well be drawn to another atom first.", "values": [{"quantity": "barrier from the path's start to its end", "definition": "No saddle was found, in r²SCAN+rVV10. The other methods didn't test that.", "eV": {"r²SCAN+rVV10": 0.0}}, {"quantity": "adsorption energy", "definition": "The energy of the adsorbed complex less that of the reactants apart. It's negative where the gas binds, before it reacts. Only places near the reacting sites were searched.", "eV": {"r²SCAN+rVV10": -0.42, "CCSD(T) on a cluster": -0.12, "HSE06-D3(BJ)": -0.29, "rev-vdW-DF2": -0.56, "RPBE": 0.14, "ωB97M-V on a cluster": -0.23}, "agreement": "The slab's 3 methods with dispersion agree on the sign, and span 0.27 eV, or 64% of r²SCAN+rVV10's value. RPBE, without dispersion, has the opposite sign to r²SCAN+rVV10.", "zero_point_term_to_add_eV": {"r²SCAN+rVV10": 0.02}}, {"quantity": "reaction energy", "definition": "The energy of the path's end less that of the reactants apart. It's negative where the step releases energy. The product is the minimum in which this path ends, and may not be the lowest.", "eV": {"r²SCAN+rVV10": -2.43, "CCSD(T) on a cluster": -2.21, "HSE06-D3(BJ)": -2.34, "rev-vdW-DF2": -2.26, "RPBE": -1.64, "ωB97M-V on a cluster": -2.41}, "agreement": "The slab's 3 methods with dispersion agree on the sign, and span 0.17 eV, or 7% of r²SCAN+rVV10's value. RPBE, without dispersion, has the same sign as r²SCAN+rVV10.", "zero_point_term_to_add_eV": {"r²SCAN+rVV10": 0.03}}], "notes": ["A separate search over sites and conformers found no product of this equation alone that lies more than 0.05 eV below this path's."], "states": {"about": "All of these are r²SCAN+rVV10's, unless a key names another method. An atom's number is its place in the cell, and a bonded neighbour is any atom within about 1.3 times the sum of the covalent radii, which at a saddle can be a mere contact. Energies count from the surface before the step, with any arriving gas far away. Bader's charges are left out where their basins were doubtful, and on a slab with covalent bonds between like atoms, where their signs can mislead. Löwdin's are on another scale, and are too positive by the electrons that their orbitals miss, as their mean shows. Atoms' moments are Hirshfeld's. A slab's gap and edges are those of the whole thin slab at its k-points, surface states and underside included, so they aren't the material's own. Those points omit Γ, so they can overstate even the slab's gap, and serve only to compare states. The dipole is the whole cell's, and is positive where its positive end is on top.", "in_order": [{"state": "the surface before the step", "is": "a minimum", "lengths_Å": {"Si49–Ge41": 2.37}, "bonded_neighbours_Å": {"Ge41": "Si49 2.37, Ge33 2.41, Ge36 2.41, Ge56 2.43", "Si49": "Cl73 2.04, Cl81 2.06, Si42 2.34, Ge41 2.37"}, "loewdin_charges_e": {"Ge41": -0.05, "Si49": 0.67, "mean of all atoms": 0.04}, "gap_eV": {"r²SCAN+rVV10": 1.39, "HSE06-D3(BJ)": 1.81}, "band_edges_from_the_vacuum_eV": {"r²SCAN+rVV10": {"highest_filled": -6.28, "lowest_empty": -4.89}, "HSE06-D3(BJ)": {"highest_filled": -6.56, "lowest_empty": -4.75}}, "dipole_e_Å": -0.89}, {"state": "the arriving gas", "is": "an atom of Cl", "bonded_neighbours_Å": {"Cl83": "none"}, "loewdin_charges_e": {"Cl83": 0.01, "mean of all atoms": 0.01}, "moments_muB": {"molecule": 1.0, "Cl83": 1.0}}, {"state": "the adsorbed complex", "is": "a minimum off the path, the lowest that was found with the gas whole, which may lie at another site", "energy_eV": -0.42, "lengths_Å": {"Cl83–Cl80": 2.65, "Cl83–Cl73": 2.96}, "bonded_neighbours_Å": {"Cl73": "Si49 2.05", "Cl80": "Ge56 2.20", "Cl83": "none"}, "loewdin_charges_e": {"Cl73": -0.13, "Cl80": -0.07, "Cl83": -0.24, "mean of all atoms": 0.04}, "moments_muB": {"cell": 1.0, "Cl83": 0.6, "Cl80": 0.24}, "gap_eV": {"r²SCAN+rVV10": 0.37, "HSE06-D3(BJ)": 0.95}, "dipole_e_Å": -0.93}, {"state": "the path's start", "is": "no minimum, but the outer end of the line along which the etchant was led", "energy_eV": -0.21, "lengths_Å": {"Si49–Cl83": 5.06, "Si49–Ge41": 2.36}}, {"state": "the path's end", "is": "a minimum", "energy_eV": -2.43, "lengths_Å": {"Si49–Cl83": 2.05, "Si49–Ge41": 3.88}, "bonded_neighbours_Å": {"Ge41": "Ge33 2.41, Ge36 2.42, Ge56 2.42", "Si49": "Cl81 2.04, Cl73 2.05, Cl83 2.05, Si42 2.39", "Cl83": "Si49 2.05"}, "loewdin_charges_e": {"Ge41": 0.02, "Si49": 0.88, "Cl83": -0.15, "mean of all atoms": 0.04}, "moments_muB": {"cell": -1.0, "Ge41": -0.45}, "gap_eV": {"r²SCAN+rVV10": 0.76, "HSE06-D3(BJ)": 1.09}, "dipole_e_Å": -0.86}]}, "structures": {"about": "Positions in Å of the reacting groups and the atoms that hold them, with the vacuum along +z. The minima and saddles are r²SCAN+rVV10's. The slab is periodic in its plane, so two bonded atoms may be printed a cell apart.", "the path's start": "Ge33 2.67 5.53 12.53; Ge36 5.55 2.83 12.37; Ge41 4.13 4.12 13.83; Si42 6.99 6.86 13.80; Si49 5.54 5.56 15.07; Ge56 3.22 2.25 15.09; Cl73 4.44 6.81 16.24; Cl81 6.53 4.40 16.45; Cl83 3.58 5.38 19.73", "the path's end": "Ge33 2.70 5.51 12.51; Ge36 5.59 2.77 12.37; Ge41 4.21 4.14 13.80; Si42 6.95 6.93 14.08; Si49 5.96 6.62 16.22; Ge56 3.22 2.29 15.01; Cl73 5.67 8.62 16.57; Cl81 7.15 6.06 17.78; Cl83 4.08 5.82 16.48"}, "notes_on_the_results": {"doubts": ["The layer is crowded, with a Cl of the reacting atom 3.00 Å from another atom's, and the energies include that strain or its relief.", "A lower electronic state turned up at the path's end, and was relaxed there. The path itself was followed in a higher one."]}, "run_times": ["search for the lowest product with the learned potential PET-MAD and D3(BJ), 2 runs (82 to 83 atoms): 137 to 223 s each on 16 vCPUs (AMD EPYC, Intel Xeon).", "r²SCAN+rVV10 relaxation, with the learned potential PET-MAD choosing the steps, 22 runs (80 to 83 atoms): 36 to 2,615 s each on 16 vCPUs (AMD EPYC, AMD EPYC 9755, Intel Xeon, Intel Xeon 6975P-C).", "r²SCAN+rVV10 single point, with a search for lower electronic states, 29 runs (80 to 83 atoms): 71 to 1,990 s each on 16 vCPUs (AMD EPYC, AMD EPYC 9755, Intel Xeon, Intel Xeon 6975P-C).", "r²SCAN+rVV10 relaxation of a molecule in the DFT code, with the learned potential PET-MAD choosing the steps, 2 runs (1 to 2 atoms): 10 to 75 s each on 8 vCPUs (AMD EPYC).", "r²SCAN+rVV10 single point of a molecule in the DFT code, with a search for lower electronic states, 2 runs (1 to 2 atoms): 13 to 127 s each on 8 vCPUs (AMD EPYC).", "relaxations with the learned potential PET-MAD and D3(BJ) (82 atoms): 105 s on 8 vCPUs (AMD EPYC).", "search for the step's paths with the learned potential PET-MAD and D3(BJ) (83 atoms): 1,043 s on 16 vCPUs (AMD EPYC).", "starts for a second search with the learned potential PET-MAD and D3(BJ) (83 atoms): 236 s on 8 vCPUs (AMD EPYC).", "searches for saddles and their ends with a learned potential, and not DFT (83 atoms): 109 s on one shared H100.", "single points on a second search's paths with the learned potential PET-MAD and D3(BJ) (83 atoms): 44 s on 4 vCPUs (AMD EPYC).", "r²SCAN+rVV10 search for saddles and their ends in the DFT code, with the learned potential PET-MAD choosing the steps, 3 runs (83 atoms): 873 to 3,857 s each on 16 vCPUs (AMD EPYC, Intel Xeon).", "first guesses at the step's saddles with the learned potential PET-MAD and D3(BJ) (83 atoms): 232 s on 16 vCPUs (AMD EPYC).", "relaxations with a learned potential, and not DFT (83 atoms): 24 s on one shared H100.", "checks of the proposed structures with the learned potential PET-MAD and D3(BJ) (83 atoms): 23 s on 8 vCPUs (AMD EPYC).", "rev-vdW-DF2 single point of a molecule in the DFT code, with a search for lower electronic states (1 atoms): 102 s on 8 vCPUs (AMD EPYC).", "RPBE single point of a molecule in the DFT code, with a search for lower electronic states (1 atoms): 35 s on 8 vCPUs (AMD EPYC).", "HSE06-D3(BJ) single point of a molecule in the DFT code, with a search for lower electronic states (1 atoms): 33 s on 8 vCPUs (AMD EPYC).", "rev-vdW-DF2 single point, with a search for lower electronic states, 3 runs (82 to 83 atoms): 60 to 159 s each on 16 vCPUs (AMD EPYC, Intel Xeon 6975P-C).", "RPBE single point, with a search for lower electronic states, 3 runs (82 to 83 atoms): 40 to 152 s each on 16 vCPUs (AMD EPYC, AMD EPYC 9755).", "HSE06-D3(BJ) single point, with a search for lower electronic states, 2 runs (82 atoms): 18 s each on one H200.", "rev-vdW-DF2 single points on 3 structures in the DFT code, with a search for lower electronic states (83 atoms): 263 s on 16 vCPUs (AMD EPYC).", "RPBE single points on 3 structures in the DFT code, with a search for lower electronic states (83 atoms): 297 s on 16 vCPUs (AMD EPYC).", "HSE06-D3(BJ) single points on 3 structures in the DFT code, with a search for lower electronic states (83 atoms): 3,274 s on 16 vCPUs (Intel Xeon).", "r²SCAN+rVV10 force constants by finite differences in the DFT code, 8 runs (82 to 83 atoms): 489 to 4,420 s each on 16 vCPUs (AMD EPYC, AMD EPYC 9755, Intel Xeon, Intel Xeon 6975P-C).", "r²SCAN+rVV10 force constants by finite differences in the DFT code (1 atoms): 80 s on 8 vCPUs (AMD EPYC).", "HSE06-D3(BJ) single point, with a search for lower electronic states (83 atoms): 22 s on one H100.", "search for open lines to the bond with the learned potential PET-MAD and D3(BJ) (83 atoms): 678 s on 16 vCPUs (AMD EPYC).", "r²SCAN+rVV10 search for a direct attack in the DFT code, with the learned potential PET-MAD choosing the steps, 5 runs (83 atoms): 2,059 to 8,361 s each on 16 vCPUs (AMD EPYC, Intel Xeon).", "search for an intact product with the learned potential PET-MAD and D3(BJ) (83 atoms): 256 s on 16 vCPUs (Intel Xeon).", "rev-vdW-DF2 single points on 2 structures in the DFT code, with a search for lower electronic states (83 atoms): 400 s on 16 vCPUs (AMD EPYC 9755).", "RPBE single points on 2 structures in the DFT code, with a search for lower electronic states (83 atoms): 392 s on 16 vCPUs (AMD EPYC 9755).", "HSE06-D3(BJ) single points on 2 structures in the DFT code, with a search for lower electronic states (83 atoms): 46 s on one H100.", "single points of a molecule or a capped cluster in HSE06-D3(BJ), ωB97M-V, r²SCAN+rVV10, in a triple-zeta basis, in the DFT code, 4 runs (1 to 21 atoms): 4 to 330 s each on 8 vCPUs (AMD EPYC, AMD EPYC 9755, Intel Xeon).", "CCSD(T) of a molecule or a capped cluster in a triple-zeta basis, with MP2 in a quadruple-zeta one, in the DFT code, 3 runs (20 to 21 atoms): 135 to 2,491 s each on 32 vCPUs (Intel Xeon, Intel Xeon 6975P-C).", "CCSD(T) of a molecule or a capped cluster in a triple-zeta basis, with MP2 in a quadruple-zeta one, in the DFT code (1 atoms): 3 s on 8 vCPUs (AMD EPYC)."]}